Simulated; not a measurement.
{"formula": "Fe4N", "space_group": "Pm-3m", "property": "relaxed structure and ground state", "method": {"name": "r²SCAN+D3", "program": "dft", "in_general": "The crystal is relaxed with density functional theory in a plane-wave PAW code, using r²SCAN+D3, with spin. That is r²SCAN, a meta-GGA functional, with the D3(BJ) correction for dispersion forces. DFT starts from a learned potential's guess (PET-MAD or PET-OMat) where that lies near the starting structure, and from the starting structure too where the guess goes far. A few collinear magnetic orders are tried wherever a moment survives, and the relaxation keeps the starting symmetry unless such an order lowers it. All this is at 0 K, for perfectly ordered crystals, without zero-point energy, spin–orbit coupling or a Hubbard U. D3 adds an attraction between pairs of atoms, whose strength goes by their elements and their numbers of neighbours. It is used with Becke–Johnson damping and without its three-body term. D4 has one, but its pair terms differ too, since they depend on charges and have other fitted numbers. In the binding between layers, chains or molecules, that difference outweighed the triples in about half of 38 crystals that we compared. For some elements the pairs' strength can change abruptly with the number of neighbours, which put steps of up to 75 meV per atom in the energies of their measured crystals as we scaled the cells. Such steps turned up with Cr, Mn, Fe, Co, Ni, Ge, Mo, Tc, Ru, Pd, In, Sn, W, Re, Tl and Pb, though seldom with some of them.", "caveats": ["In our tests, without D3, r²SCAN made most magnetic metals' net moments too large, a few by over half. A weak moment can be several times too large, and even a large one may not be real.", "This is the accepted structure, with N in an octahedron of Fe. It has also been described in P-43m."]}, "notes": ["In our tests, without D3, r²SCAN made most magnetic metals' net moments too large, a few by over half. A weak moment can be several times too large, and even a large one may not be real.", "The dispersion term of r²SCAN+D3 can change abruptly with an atom's number of neighbours. As we scaled measured crystals' cells, this put steps of up to 43 meV per atom in the energies of some with Fe. We didn't check this crystal or its elements' references for such a step. One could make its cell and energy wrong."], "structure": {"cell": {"a": 3.779}, "sites": [["Fe", "1a", 0, 0, 0], ["Fe", "3c", 0, 0.5, 0.5], ["N", "1b", 0.5, 0.5, 0.5]], "relaxed_in": "r²SCAN+D3", "starting_structure": "a calculated one from the Alexandria database", "before_relaxation": {"space_group": "Pm-3m", "cell": {"a": 3.793}, "sites": [["Fe", "1a", 0, 0, 0], ["Fe", "3c", 0, 0.5, 0.5], ["N", "1b", 0.5, 0.5, 0.5]]}}, "values": {"volume_Å3_per_atom": 10.79, "density_g_per_cm3": 7.3, "formation_energy_eV_per_atom": -0.072, "band_gap_eV": 0.0, "magnetic_order": "ferromagnetic", "net_spin_moment_μB_per_formula_unit": 10.85, "largest_atomic_spin_moment_μB": 3.11}, "notes_on_the_results": {"notes": ["Relaxed Fe₄N: space group Pm-3m, 5 atoms in the primitive cell, 10.79 Å³ per atom, 7.30 g/cm³", "Neighbours: Fe1 has 12 Fe at 2.67 Å [cuboctahedron]. Fe2 has 2 N at 1.89 Å (180° apart) and 12 Fe at 2.67 Å. N has 6 Fe at 1.89 Å [NFe₆ octahedron].", "Formation energy: −0.072 eV per atom, from ferromagnetic bcc Fe (space group Im-3m) and N₂ molecules.", "Magnetism: ferromagnetic, with a net moment of 10.85 μB per formula unit (μ₀M = 2.344 T). The pairs that N bridges at over 140° are Fe–N–Fe at 3.78 Å (180°). The moments within atomic spheres, whose radii are about 0.4 of each atom's shortest bond and so grow with it, are Fe1 3.11, Fe2 2.50, N 0.08 μB.", "This is the lowest state found from 11 collinear starts. On the structure relaxed from parallel spins, rougher runs with fewer k-points give the states these energies in meV per Fe, by the share of pairs that are opposed: parallel, 0; 1/3 of Fe1–Fe2 at 2.67 Å, 2/3 of Fe2–Fe2 at 2.67 Å and none of bridged Fe2–Fe2 at 3.78 Å, +123; 1/4 of Fe1–Fe2 at 2.67 Å, 1/4 of Fe2–Fe2 at 2.67 Å and half of bridged Fe2–Fe2 at 3.78 Å, +130; half of Fe1–Fe2 at 2.67 Å, half of Fe2–Fe2 at 2.67 Å and all of bridged Fe2–Fe2 at 3.78 Å, +220. With each relaxed and with the full k-points, the best other state of short period (2/3 of Fe1–Fe2 at 2.67 Å, 2/3 of Fe2–Fe2 at 2.67 Å and none of bridged Fe2–Fe2 at 3.78 Å) lies 273 meV per Fe higher. An order that turns over less often, as with two layers up and two down, or unevenly, as with one spin in four, lies closer to parallel spins, at +107 meV per Fe with the full k-points, but isn't counted as the best other state. The list leaves out further states, from +136 up.", "Band gap (r²SCAN+D3): none, so it is a metal. The density of states at the Fermi level, averaged over about 0.1 eV, is 0.48 per eV per atom. Its spin polarisation is 57%, in favour of the minority spin."]}, "run_times": {"this_calculation": ["The learned potential PET-OMat, first guess at the structure, which DFT may not use (5 atoms): 9 s on 4 vCPUs (AMD EPYC).", "r²SCAN+D3 single point, 16 runs: from 4 s (5 atoms, 256 k-points, spin-polarised) to 40 s (5 atoms, 1,458 k-points, spin-polarised) on 4 vCPUs, summing to 3.2 min.", "r²SCAN+D3 single point (20 atoms, 256 k-points, spin-polarised, light settings): 9 s on 16 vCPUs (Intel Xeon).", "r²SCAN+D3 relaxation, 2 runs (5 atoms, 686 k-points, spin-polarised): 18 s (6 steps) and 62 s (5 steps) on 4 vCPUs.", "r²SCAN+D3 relaxation (10 atoms, 384 k-points, spin-polarised, 7 steps): 22 s on 16 vCPUs (Intel Xeon).", "r²SCAN+D3 single point, 2 runs (5 atoms, spin-polarised): 15 s (9×9×9 k-mesh, light settings) and 25 s (1,568 k-points) on 4 vCPUs.", "r²SCAN+D3 relaxation (5 atoms, 686 k-points, spin-polarised, 8 steps): 92 s on 4 vCPUs (AMD EPYC).", "r²SCAN+D3 single point with band energies (5 atoms, 1,458 k-points, bands at 140 k-points, spin-polarised): 10 s on 4 vCPUs (AMD EPYC).", "s-dftd3, D3 dispersion energies at several volumes (5 atoms): 1 s on 4 vCPUs (AMD EPYC).", "Together these used 37 vCPU-minutes."]}}